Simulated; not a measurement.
{"formula": "Al2SeSBr2", "space_group": "Cm", "property": "Bader charges", "method": {"name": "r²SCAN+rVV10, with Bader's analysis of the density", "program": "our DFT code", "known_error": "In our tests on over 100 crystals, our DFT code's and VASP's mean charges of an element differed by 0.01 e in the median, and by about 0.3 e at most, in perchlorates, where our DFT code's match a calculation with all the electrons."}, "notes": ["A Bader charge is not an oxidation state: in a salt it's usually smaller, and in an alloy it also counts how the atoms share the space.", "Our own script averages the atoms' charges, and gives any maximum of the density on a bond between two like atoms of a non-metal or metalloid to those atoms.", "The remaining notes are on the crystal's structure and ground state.", "The gap in r²SCAN+rVV10 is typically 20 to 30% too narrow, by our tests."], "structure": {"cell": {"a": 14.276, "b": 3.752, "c": 6.77, "beta": 116.49}, "sites": [["Al", "2a", 0, 0, 0], ["Al", "2a", 0.3518, 0, 0.0945], ["Se", "2a", 0.5429, 0, 0.2484], ["S", "2a", 0.8193, 0, 0.8733], ["Br", "2a", 0.0603, 0, 0.7437], ["Br", "2a", 0.2901, 0, 0.3484]], "relaxed_in": "r²SCAN+rVV10", "starting_structure": "a calculated one from the Open Quantum Materials Database"}, "values": {"mean_charges_e": {"Al": 2.31, "Se": -1.48, "S": -1.57, "Br": -0.79}, "mean_basin_volumes_Å3": {"Al": 5.6, "Se": 37.4, "S": 35.0, "Br": 39.2}}, "ground_state": {"method": "r²SCAN+rVV10", "program": "our DFT code", "energy_above_hull_meV_per_atom": 17, "magnetic_order": "none"}, "run_times": {"this_property": ["Our DFT code, r²SCAN+rVV10 single point with Bader charges (6 atoms, 240 k-points): 40 s on 4 vCPUs (Intel Xeon)."]}}